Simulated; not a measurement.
{"property": "binding energies and charge levels of a defect pair", "host": "zinc-blende GaAs", "formula": "GaAs", "space_group": "F-43m", "defect": "Mg on a site of Ga next to Te on a site of As", "symbol": "Mg_Ga–Te_As", "method": "The defects' values and the gaps are calculated by DFT, and not measured. The main ones are the hybrid HSE06's, with r²SCAN's beside them where those were obtained. The program is the DFT code, a plane-wave PAW code, at 420 eV, with one mean-value k-point in each supercell. In every functional the cell is held at r²SCAN's lattice, and the host's sites and the distances between them are r²SCAN's. At each charge r²SCAN relaxed many starts in the small cell (sites, bonds made or broken, spins and random moves), and the best of those in the main cell. HSE06 then relaxed the best few at the charges that might be stable, with further starts where a carrier might settle on one atom. In the main cell the lowest states' energies add r²SCAN's change from that k-point to a 2×2×2 mesh. Charged cells have Kumagai and Oba's correction (Phys. Rev. B 89, 195205), by our own code, with the static permittivity. Band edges are the perfect crystal's in the same functional, a hybrid's from a coarse mesh plus r²SCAN's change to a fine one, and they aren't shifted to the measured gap. As a check of the size, r²SCAN's lowest structures were relaxed again in the large cell. There is no spin–orbit coupling, dispersion term or vibrational energy. Each run's spin is collinear and fixed. Open shells with no net spin were tried only on dangling bonds in a covalent crystal, or where some moments had turned over by themselves. Holes on separate anions were mostly tried only with parallel spins, so their net spin is undecided.", "known_error": "Against 60 measured levels of pairs, most of them in Si and none a deep one in an oxide, this method's HSE06 missed by 0.09 eV on average and by at most 0.42, so close levels or spins may be in the wrong order, and 14 of the 60 came out metastable or at or beyond a band's edge. Against 18 measured binding energies HSE06 missed by 0.21 eV on average and by at most 0.74, nearly always binding too strongly. Other functionals' values weren't checked against measurements. Levels in wide-gap oxides and nitrides are probably less sure, since they move with the share of exact exchange. The large cell moved about 95% of r²SCAN's levels and bindings by 0.09 eV or less, though it tends to move a layered host's further. Searching 61 defects again, with three times the random moves, found a lower state in HSE06 for 5 of them, by 0.2 to 0.5 eV, and at 7 of 183 stable charges.", "definitions": "The two parts are nearest neighbours of their kinds of site, and an interstitial lies beside its partner or on an atom beside it. A binding energy is the separate parts' energy less the pair's, so it's positive where they attract. At a fixed charge the parts share it in the cheapest way that their counted states allow, which may leave a hole (h⁺) or an electron (e⁻) to the crystal. At a given Fermi level each has its own stable charge, and electrons come and go at that level. A neutral defect is the lowest of its neutral state and its charged ones with their carriers given to the crystal, at the band's edge or self-trapped. Each charge has the lowest sites, shape and spin that were found for it, so a level may join states on unlike sites. Levels are thermodynamic. Stable charges, structures and unlabelled values are HSE06's. A level at or just beyond an edge is of a localised state, and may lie inside the real gap, above all where HSE06's is too narrow. Another functional's values are for the same charges, from its own valence band, and may lie outside its own gap. They're left out where no such state was obtained in it, or its lowest isn't counted. A state isn't counted if a carrier has over 30% of its weight spread on the far half of the atoms, so shallow, hydrogen-like levels are missing, and such a donor or acceptor shows as charged across the gap. Nor is one in which the host breaks down at an extreme charge, by joining its anions with more holes than the parts bring or by further atoms leaving their sites, though most that have a milder charge's shape do count, as do most pairs with v_O at +2. Such states weren't searched in full. A state's energy is its cell's less the perfect cell's, with its electrons exchanged at the valence band's top and no reservoir for its atoms. Its nearest atoms are in Å from its middle. An atom's moment is the spin in its share of the cell, which can be a neighbour's dangling bond's. A small v is a vacancy.", "notes_with_values_in_HSE06_unless_they_name_another_method": [], "band_gap_eV": {"HSE06": 1.35, "r2SCAN": 0.96}, "binding_energies": {"at_fixed_charge": [{"reaction": "Mg_Ga(-1) + Te_As(+1) → Mg_Ga–Te_As(0)", "binding_eV": {"HSE06": 0.46, "r2SCAN": 0.44, "r2SCAN_in_the_large_cell": 0.44}}], "by_fermi_level_in_HSE06": [{"fermi_level": "the valence band's top", "reaction": "Mg_Ga(-1) + Te_As(+1) → Mg_Ga–Te_As(0)", "binding_eV": {"HSE06": 0.46}}, {"fermi_level": "mid-gap", "reaction": "Mg_Ga(-1) + Te_As(+1) → Mg_Ga–Te_As(0)", "binding_eV": {"HSE06": 0.46}}, {"fermi_level": "the conduction band's bottom", "reaction": "Mg_Ga(-1) + Te_As(+1) → Mg_Ga–Te_As(0)", "binding_eV": {"HSE06": 0.46}}], "between_neutral_defects_in_HSE06": {"binding_eV": {"HSE06": 1.81}, "with_their_carriers_in_the_crystal": ["Mg_Ga(-1)", "Te_As(+1)"]}, "further_apart_in_r2SCAN": {"charge": 0, "about": "Some pairings beyond nearest neighbours, on the nearest pair's kinds of site, each relaxed once at its spin, with no search. A negative energy means that it's bound more strongly.", "pairings": [{"sites_apart_Å": 4.7, "energy_above_the_nearest_pair_eV": {"r2SCAN": 0.19}}]}}, "stable_charges_in_HSE06": [0], "charge_transition_levels": [], "parts_alone": {"Mg_Ga": {"stable_charges_in_HSE06": [-1], "charge_transition_levels": []}, "Te_As": {"stable_charges_in_HSE06": [1], "charge_transition_levels": []}}, "states": [{"method": "HSE06, with r²SCAN's change to the finer mesh in its energy", "charge": 0, "stable_for_fermi_levels_eV": [0.0, 1.35], "net_spin_μB": 0, "structure": "One Mg lies on a 4-fold site of Ga, with 3 As at 2.51 Å and 1 Te at 2.74 Å. One Te lies on a 4-fold site of As, with 3 Ga at 2.65 Å and 1 Mg at 2.74 Å. Those two atoms are 2.74 Å apart.", "energy_eV": {"HSE06": -267.64}, "of_which_Kumagai_Oba_correction_eV": 0, "nearest_atoms": ["Mg 0.79 -0.79 0.79", "Te -0.79 0.79 -0.79", "As -0.82 -2.15 2.15", "As 2.15 -2.15 -0.82", "As 2.15 0.82 2.15", "Ga 0.79 2.29 -2.29", "Ga -2.29 -0.79 -2.29", "Ga -2.29 2.29 0.79"]}], "search": {"charges_tried": [-2, -1, 0, 1, 2], "r2SCAN_relaxations_in_the_small_cell": 212, "r2SCAN_relaxations_in_the_main_cell": 11, "HSE06_relaxations": 1}, "host_crystal": {"lattice": "relaxed in r²SCAN", "primitive_cell_Å": ["2.8335 -2.8335 0.0000", "-2.8335 0.0000 -2.8333", "2.8335 2.8335 0.0000"], "atoms_Å": ["Ga 0.0000 0.0000 0.0000", "As 1.4167 -1.4167 -1.4167"], "static_permittivity_in_r2SCAN_xx_yy_zz": [13.6, 13.6, 13.6], "supercells": {"small": {"atoms": 64, "nearest_image_Å": 11.3}, "main": {"atoms": 216, "nearest_image_Å": 17.0, "matrix": [[3, 6, 3], [3, 0, 3], [3, 0, -3]], "k_point": [0.23, -0.23, -0.25]}, "large": {"atoms": 440, "nearest_image_Å": 23.7}}}, "run_times": ["search of many r²SCAN relaxations, four at a time, in the small cell, 9 runs (64 atoms): 618 to 3,699 s each on 16 vCPUs (AMD EPYC, Intel Xeon).", "r²SCAN relaxation, in the main cell: 72 s on 32 vCPUs (AMD EPYC).", "r²SCAN relaxation, in the main cell, 12 runs: 7 to 19 s each on one H100.", "HSE06 band edges, in the primitive cell (2 atoms): 15 s on 32 vCPUs (AMD EPYC).", "r²SCAN band edges, in the primitive cell, 2 runs (2 atoms): 6 to 25 s each on 32 vCPUs (AMD EPYC).", "HSE06 relaxation, in the main cell, 2 runs: 16 to 20 s each on one H100.", "r²SCAN single point, in the main cell on 2×2×2 k-points: 273 s on 32 vCPUs (AMD EPYC).", "r²SCAN single point, in the main cell on 2×2×2 k-points, 5 runs: 12 s each on one H100.", "r²SCAN single point, in the main cell: 5 s on one H100.", "r²SCAN relaxation, in the large cell, 2 runs: 14 to 19 s each on one H100."]}